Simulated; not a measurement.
{"formula": "CaSiO3", "space_group": "P2_1/c", "property": "large polarons", "method": {"name": "r²SCAN, by Fröhlich's model and Feynman's solution of it, from the band masses, the Born charges and the vibrations at Γ", "program": "dft", "known_error": "In our tests on six simple semiconductors and halides, the electrons' coupling lay within 20% of the value that follows from measurements in five (listed by Devreese, arXiv:cond-mat/0004497) and was half of it in CuCl (whose measured phonon we took from memory), and holes, edges of d or f bands and compounds of Pb, Bi or Po weren't tested."}, "notes": ["Masses are in electron masses, at the polar phonons' energy from each band edge, and α is the Fröhlich coupling. The model leaves out short-range forces, which can trap a carrier whatever its α.", "Here k is in the reciprocal vectors of the cell that is given.", "The remaining notes are on the crystal's structure and ground state.", "The gap in r²SCAN is typically 20 to 30% too narrow, by our tests."], "structure": {"cell": {"a": 7.075, "b": 7.32, "c": 15.417, "beta": 95.51}, "sites": [["Ca", "4e", 0.0289, 0.1246, 0.2527], ["Ca", "4e", 0.2601, 0.6266, 0.5998], ["Ca", "4e", 0.2632, 0.1218, 0.602], ["Si", "4e", 0.2306, 0.1584, 0.9075], ["Si", "4e", 0.2306, 0.5924, 0.9076], ["Si", "4e", 0.4434, 0.6238, 0.3015], ["O", "4e", 0.0346, 0.6392, 0.8494], ["O", "4e", 0.0358, 0.1124, 0.8479], ["O", "4e", 0.2337, 0.1223, 0.0092], ["O", "4e", 0.2369, 0.6278, 0.0099], ["O", "4e", 0.2725, 0.1242, 0.39], ["O", "4e", 0.2997, 0.6238, 0.2144], ["O", "4e", 0.3299, 0.1253, 0.201], ["O", "4e", 0.4063, 0.6967, 0.8644], ["O", "4e", 0.4076, 0.0556, 0.8642]], "relaxed_in": "r²SCAN", "starting_structure": "a measured one from the Crystallography Open Database"}, "values": {"electron_frohlich_coupling": 2.36, "electron_polaron_binding_meV": 167, "electron_polaron_mass_m_e": 0.81, "hole_frohlich_coupling": null, "hole_polaron_binding_meV": null, "hole_polaron_mass_m_e": null, "mean_longitudinal_polar_phonon_meV": 68}, "ground_state": {"method": "r²SCAN", "program": "dft", "energy_above_hull_meV_per_atom": 0, "magnetic_order": "none"}, "notes_on_the_results": {"notes": ["ε∞ is 2.71 and ε₀ is 7.01, and 1/ε∞ − 1/ε₀, as a mean over directions, is 0.227. The longitudinal polar modes that screen most lie between 33 and 138 meV. One mean stands for them only roughly.", "Electrons, at Γ: the conductivity mass is 0.51, and α uses ⟨√m⟩² = 0.50. Summed over the polar modes, α is 2.36, and with a mean phonon of 68 meV the length √(ħ/2mω) is 10.5 Å. The polaron is bound by 167 meV, and its mass is 0.81.", "Holes, at a point near k = (0.48, 0.43, −0.01): the conductivity mass is 19, and α uses ⟨√m⟩² = 13, over 2 bands. Summed over the polar modes, α is 12.21, and with a mean phonon of 68 meV the length √(ħ/2mω) is 2.0 Å. The polaron is bound by 1280 meV, and its mass is 6600. The bands' mixing, which is left out, would make the polaron heavier. By direction and band, the masses run from about 5.6 to 34 or more, so one mass stands for them only roughly. The polaron's binding and mass are unsure, since so strongly coupled a carrier may well trap itself and hop, which a large polaron's model doesn't describe. Many carriers would lie further from the edge than the band was followed, so the conductivity mass and the polaron's mass are rough. None of these numbers for the holes counts as a value, since in r²SCAN another valley at a point near k = (0, 0.37, 0), or a flat stretch of the band, lies within 0.05 eV of their edge, and the model leaves that out.", "Each band within 0.12 eV of an edge is calculated out to 0.4 Å⁻¹ from it, and interpolated smoothly between the calculated directions. The conductivity mass is from the carriers' mean squared speed in those bands, by Boltzmann's weights. Their kT is set to two fifths of the phonons' energy, so that a parabolic band's current would be carried at that energy.", "For the coupling and the range of masses, a band is taken as a parabola in each direction, which understates α and the polaron's mass where it flattens further out. Where it doesn't reach the phonons' energy, the parabola is fitted where it comes nearest to that, and is rough. In the coupling, a split-off band counts by its Boltzmann factor at 300 K, or is left out if it's over 0.04 eV away and flat in some direction. A polaron's mass is the conductivity mass times the factor that Feynman's whole solution gives for the ellipsoid that best fits its band."]}, "run_times": {"this_property": ["r²SCAN DFPT Γ-point phonons, permittivity and Born charges with their ground state (60 atoms, 18 k-points, further k-points of its own for the field's response): 5.3 min on 16 vCPUs (AMD EPYC).", "r²SCAN single point with band energies, 6 runs (60 atoms, 18 k-points): from 11 s (bands at 1 k-point) to 2.1 min (bands at 196 k-points) on 16 vCPUs (AMD EPYC), summing to 6.3 min.", "Together these used 3.1 vCPU-hours."]}}